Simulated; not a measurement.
{"formula": "TlNiTeO6", "space_group": "P4_2nm", "property": "effective masses", "method": {"name": "r²SCAN+U without spin–orbit coupling or phonons, as the bare bands' conductivity masses, averaged over each edge's carriers at 300 K", "program": "The DFT code and BoltzTraP2 26.3.1"}, "notes": ["A carrier's mass is the harmonic mean over directions.", "The distance to the next band is the least at one k-point, among the states within 0.1 eV of the edge.", "The moments are held in their order, which a real crystal may have lost at 300 K. Another order, even of nearly the same energy, can halve or double a heavy mass.", "These masses can depend strongly on the U, and with the same U two codes differed by a quarter in one of our tests. Real carriers in such a crystal may hop as small polarons, which are left out.", "The remaining notes are on the crystal's structure and ground state.", "In our tests on oxides of divalent Mn or Ni, the gap in r²SCAN with a U was mostly too narrow, by up to 1.8 eV.", "r²SCAN+U can choose the wrong magnetic order, or give one to a crystal that really has none."], "caution": "Some of these results are doubtful; see the notes after them.", "values": {"electron_mass_mₑ": 4.6, "electron_masses_by_direction_mₑ": {"in the ab plane": 4.6, "along c": 4.5}, "electron_density_of_states_mass_mₑ": 7.9, "effective_density_of_conduction_states_at_300_K_per_cm3": 5.6e+20, "distance_to_the_next_conduction_band_of_its_spin_eV": 0.0, "hole_mass_mₑ": 3.5, "hole_masses_by_direction_mₑ": {"in the ab plane": 3.3, "along c": 4.3}, "hole_density_of_states_mass_mₑ": 3.0, "effective_density_of_valence_states_at_300_K_per_cm3": 1.3e+20, "distance_to_the_next_valence_band_of_its_spin_eV": 0.04}, "structure": {"cell": {"a": 4.784, "c": 9.376}, "sites": [["Tl", "2a", 0, 0, 0], ["Ni", "2a", 0, 0, 0.3338], ["Te", "2a", 0, 0, 0.667], ["O", "4c", 0.1732, 0.1732, 0.5007], ["O", "4c", 0.1976, 0.1976, 0.812], ["O", "4c", 0.21, 0.21, 0.1768]], "relaxed_in": "r²SCAN+U (U = 2.4 eV on Ni)", "starting_structure": "a calculated one from the Alexandria database"}, "ground_state": {"method": "r²SCAN+U", "program": "dft", "energy_above_hull_meV_per_atom": 120, "magnetic_order": "antiferromagnetic"}, "notes_on_the_results": {"notes": ["The gap of these bands, 0.20 eV, is well under HSE06's, 1.17, but HSE06 can overstate the gaps of such compounds, so either may be the nearer.", "The real crystal may be a metal, without these band edges.", "The magnetic cell is twice as large as the crystal's primitive cell. That folds the bands, so the next band can be the same one, brought from another wavevector.", "The remaining notes are on the crystal's structure and ground state.", "The ground state's band edges weren't searched for again with spin–orbit coupling, so its gap with that may be too wide."], "on_the_method": {"known_error": "We have no test on magnets or on bands as narrow as its electrons' and holes', whose masses depend strongly on the functional and the U, and whose real carriers often hop as small polarons."}}, "run_times": {"this_property": ["r²SCAN+U single point with band energies, 8 runs (36 atoms, 256 k-points, spin-polarised): from 57 s (bands at 20 k-points) to 8.2 min (bands at 160 k-points) on 16 vCPUs, summing to 32 min.", "BoltzTraP2, band interpolation and Boltzmann transport (36 atoms, 20 bands, 225 irreducible k-points): 6 s on 4 vCPUs (AMD EPYC).", "Together these used 8.4 vCPU-hours."]}}